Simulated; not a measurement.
{"formula": "Zr4PtAu3", "space_group": "Cm", "property": "Mössbauer parameters", "of": {"nucleus": "197Au"}, "method": {"name": "r²SCAN", "program": "dft", "known_error": "Those of linear gold(I) were 11 to 38% too small, and those of square-planar gold(III) up to 1.9 mm/s off, most of all where the measured one is near zero. These runs use the DFT code's usual PAW data, as the ground state did."}, "notes": ["The hyperfine field rests on the calculated magnetic order, leaves out its orbital and dipolar parts, which can be as large, and isn't given as a value. It has hardly been tested at this nucleus, and may be several times off.", "Spin–orbit coupling is left out, which can move the gradients at and beside Pt and Au. In our tests it moved some heavy elements' by next to nothing, and Bi's in Bi₂Se₃ by over half.", "The gradients are those of the magnetic state, whose order, uneven filling of the orbitals or slight distortion can give a site a gradient or an asymmetry that the structure's symmetry forbids.", "The line was fitted to shifts from −1.47 to +2.45 mm/s, so one outside that range may be further off."], "caution": "The crystal's structure or ground state is in some doubt; see the notes after the results.", "structure": {"cell": {"a": 7.093, "b": 8.597, "c": 5.597, "beta": 109.57}, "sites": [["Zr", "2a", 0, 0, 0], ["Zr", "2a", 0.482, 0, 0.9767], ["Zr", "4b", 0.1378, 0.2781, 0.5606], ["Pt", "2a", 0.3352, 0, 0.4645], ["Au", "2a", 0.9038, 0, 0.464], ["Au", "4b", 0.2697, 0.2529, 0.1041]], "relaxed_in": "r²SCAN", "starting_structure": "a calculated one, made by putting other elements into a structure from the Materials Project or the Crystallography Open Database and relaxing it with the learned potential PET-OMat"}, "values": {"sites": {"Au1": {"isomer_shift_mm_per_s": null, "quadrupole_splitting_mm_per_s": 1.17, "Vzz_1e21_V_per_m2": 10.0, "asymmetry": 0.79, "Vzz_axis": "at 76° to its shortest bond (to Zr)", "contact_hyperfine_field_T": null}, "Au2": {"isomer_shift_mm_per_s": null, "quadrupole_splitting_mm_per_s": 2.43, "Vzz_1e21_V_per_m2": 22.5, "asymmetry": 0.35, "Vzz_axis": "along a", "contact_hyperfine_field_T": null}}}, "ground_state": {"method": "r²SCAN", "program": "dft", "energy_above_hull_meV_per_atom": 25, "magnetic_order": "ferromagnetic", "kind_of_order_is_decided_in_this_method": false}, "notes_on_the_results": {"notes": ["The parameters are for atoms at rest. Velocities are for the γ ray of 77.3 keV. The splitting has the sign of eQVzz, for the ground level's tabulated quadrupole moment Q of +547 mb (Stone, IAEA, INDC(NDS)-0833, 2021). A site's number counts its element's sites in the structure's order.", "At Au1 the isomer shift comes out as +6.12 mm/s.", "At Au1 the calculation gives a contact hyperfine field of −1.8 T, counted as positive along the crystal's net spin moment.", "At Au2 the isomer shift comes out as +6.46 mm/s.", "At Au2 the calculation gives a contact hyperfine field of −7.6 T, counted as positive along the crystal's net spin moment.", "By Löwdin's projections in the DFT code, Au1's d orbitals hold 9.47 electrons, and dxy + dx²−y² − (dxz + dyz)/2 − dz² is −0.04, with z along the axis of Vzz; Au2's d orbitals hold 9.47 electrons, and dxy + dx²−y² − (dxz + dyz)/2 − dz² is −0.03, with z along the axis of Vzz. These counts move charge from anions to cations, so they compare only between sites with like neighbours, and to about 0.03 electron. A positive imbalance makes Vzz more positive, but uneven p orbitals, which aren't counted, often outweigh it.", "The isomer shift is against a source in Pt, from the density at the nucleus by a straight line that is fitted to the measured shifts of 12 sites. It misses those by nearly a fifth of their range, so the shift isn't given as a value.", "The remaining notes are on the crystal's structure and ground state.", "DFT often gives a metal weak moments that the real one lacks, so this one's may not be real."]}, "run_times": {"this_property": ["r²SCAN single point with electric field gradients (8 atoms, 2,592 k-points, spin-polarised): 5.7 min on 16 vCPUs (Intel Xeon).", "r²SCAN single point with electric field gradients on a coarser k-mesh as a check (8 atoms, 1,280 k-points, spin-polarised): 2.2 min on 16 vCPUs (Intel Xeon).", "r²SCAN single point (8 atoms, 576 k-points, spin-polarised): 94 s on 16 vCPUs (AMD EPYC).", "Together these used 2.5 vCPU-hours."]}}